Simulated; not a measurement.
{"material": "amorphous As₃₄In₉Se₅₇", "nominal_atomic_percent": {"As": 34.0, "In": 9.0, "Se": 57.0}, "how_its_cells_were_made": "A learned potential (a NEP) cooled 6 melts of about 100 atoms (starting temperature 1200 K) at 0.7 K/ps, under 0.3 GPa, and another, PET-MAD, annealed them. VASP, in r²SCAN+rVV10 without spin, then relaxed each glass's atoms and volume at 0 K. The melts were cooled under a load, which was chosen to bring six trial glasses near their measured densities. So fast a quench leaves more disorder than a real glass has, and the composition may really crystallise or unmix.", "cell": "Number 5 of 6. One cell's values scatter about the glass's.", "atoms_in_the_cell": {"As": 33, "In": 9, "Se": 56}, "structure": {"method": "A learned potential's quench, last relaxed in r²SCAN+rVV10 by our DFT code.", "cubic_cell_side_angstrom": 14.117, "positions_angstrom": {"As": [[12.27, 2.33, 9.64], [10.87, 0.29, 14.03], [8.61, 2.25, 5.72], [10.43, 5.63, 5.44], [8.26, 0.96, 2.19], [3.96, 13.55, 9.07], [5.36, 1.07, 13.32], [12.54, 8.73, 5.87], [1.1, 4.79, 13.22], [12.86, 4.06, 12.49], [9.41, 12.41, 13.99], [0.26, 10.2, 2.08], [7.55, 4.83, 7.81], [1.67, 7.97, 4.11], [13.24, 10.49, 9.02], [3.45, 5.64, 0.54], [0.33, 13.29, 10.39], [8.98, 9.71, 8.26], [12.58, 5.55, 4.25], [0.18, 6.49, 0.71], [5.62, 10.46, 6.75], [0.83, 8.38, 11.77], [1.38, 11.6, 8.89], [8.41, 10.19, 11.57], [8.64, 12.52, 6.12], [2.28, 10.41, 3.59], [1.61, 4.59, 6.17], [6.57, 4.06, 0.27], [4.43, 12.37, 5.52], [9.95, 4.01, 12.02], [9.73, 9.26, 1.52], [5.56, 11.88, 11.98], [5.62, 5.77, 10.93]], "In": [[7.18, 10.69, 3.53], [3.13, 12.39, 0.55], [2.31, 1.99, 1.45], [0.98, 1.14, 7.12], [0.17, 13.57, 2.77], [7.03, 7.49, 13.92], [4.56, 6.89, 7.02], [4.41, 3.11, 7.63], [12.35, 2.31, 2.9]], "Se": [[2.79, 13.94, 2.88], [4.89, 3.87, 12.74], [10.51, 5.79, 10.56], [11.4, 7.0, 7.21], [13.16, 11.44, 11.23], [6.39, 8.85, 5.19], [0.79, 8.17, 6.35], [10.21, 9.24, 10.27], [5.7, 5.97, 1.64], [10.78, 0.15, 2.33], [13.97, 3.57, 7.36], [7.42, 9.96, 1.02], [2.85, 5.27, 8.2], [12.81, 5.15, 10.36], [9.55, 7.13, 0.5], [8.96, 12.54, 11.64], [6.11, 13.02, 3.94], [2.78, 1.52, 9.28], [11.62, 4.66, 2.25], [3.76, 9.37, 7.68], [5.79, 13.96, 10.6], [6.68, 6.95, 8.66], [8.54, 3.01, 3.39], [2.62, 4.36, 2.42], [3.78, 7.04, 4.47], [2.95, 0.88, 13.26], [5.04, 7.75, 12.19], [13.65, 2.01, 11.56], [7.01, 10.32, 9.61], [5.75, 2.05, 1.5], [6.52, 3.1, 9.15], [10.92, 10.53, 13.91], [13.44, 0.95, 4.79], [10.06, 0.32, 5.66], [13.03, 11.39, 3.64], [0.48, 11.96, 0.47], [13.11, 7.77, 13.19], [12.27, 7.87, 3.63], [9.59, 11.11, 4.44], [4.02, 10.26, 2.03], [10.05, 1.99, 10.74], [3.29, 11.38, 12.11], [8.83, 1.63, 14.03], [7.84, 5.87, 11.82], [2.84, 2.54, 5.56], [13.89, 1.53, 0.91], [6.06, 4.68, 5.93], [13.78, 8.24, 9.65], [10.72, 3.37, 6.3], [12.89, 0.08, 8.74], [2.25, 7.76, 0.88], [1.45, 12.63, 6.74], [5.84, 12.92, 0.12], [10.02, 11.86, 7.99], [5.32, 14.0, 7.1], [1.75, 6.12, 11.41]]}}, "density": {"method": "The volume that VASP's r²SCAN+rVV10 gave after the learned potential's quench.", "known_error": "It was about 4% under the measured density in 32 chalcogenide glasses and films.", "g_per_cm3": 4.68}, "thermal_conductivity": {"method": "Calculated by the harmonic theory of Allen and Feldman, in r²SCAN+rVV10 without spin, by our plane-wave PAW DFT code. That relaxed the cell's atoms again at its volume, to 0.003 eV/Å, and found its force constants by perturbation theory, at 300 eV and Γ. They were interpolated to 4×4×4 wavevectors. The long-ranged forces of the Born charges are left out in this cell, where the filled and empty levels at that k-point, which may be a defect's, lie within 0.5 eV, and the levels there are smeared by 0.05 eV. A mode's diffusivity sums its couplings to the others by the heat flux, and we gave that sum's delta function a Gaussian's standard deviation of 0.4 meV, which is four spacings of the lower half of the modes. The modes have Bose–Einstein statistics, and the structure is frozen at every temperature. Anharmonicity, the long free paths of sound waves, any electrons' heat and a film's interfaces are left out.", "known_error": "It usually reads low, and it failed its check on changes. For about 35 chalcogenide glasses and films at room temperature, it gave a median of about 0.75 of the measured value, and 0.6 to 1.15 for eight in ten. Most bulk selenides read about 0.7, as did Ge₂Sb₂Te₅, the best-measured film, while one laboratory's films and two Te-rich glasses mostly read high. It followed the changes among bulk Ge–Ga–Se glasses, but among like tellurides it did worse than assuming none. Other temperatures are unchecked, and many such glasses soften or crystallise below 600 K.", "at_300_k_w_per_m_k": 0.152, "along_x_y_and_z_at_300_k_w_per_m_k": [0.144, 0.173, 0.138], "by_temperature_w_per_m_k": {"100 K": 0.137, "150 K": 0.145, "200 K": 0.149, "250 K": 0.151, "300 K": 0.152, "400 K": 0.153, "500 K": 0.153, "600 K": 0.153}}, "run_times": ["r²SCAN+rVV10 relaxation, perturbation theory and Allen–Feldman sums in our DFT code (98 atoms): 1,048 s on 16 vCPUs (AMD EPYC)."]}